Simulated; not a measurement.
{"formula": "YIrGa3", "space_group": "P2_1/m", "property": "plasma frequency and Fermi velocity", "method": {"name": "r²SCAN", "program": "The DFT code and BoltzTraP2 26.3.1", "known_error": "In our tests on 28 metals, its plasma frequencies missed the measured ones by 13% in the median and were mostly too high, most of all in the magnets Fe and FeSn, at 1.7 and 2.6 times the measured."}, "notes": ["BoltzTraP2 interpolated the bands from 832 irreducible k-points. The sums over the Fermi surface are at 300 K, without spin–orbit coupling. The plasma frequency is Drude's, unscreened. All electrons are taken to have one mean free path λ, which isn't calculated. Correlations that make electrons heavier are left out."], "caution": "The crystal's structure or ground state is in some doubt; see the notes after the results.", "values": {"plasma_frequency_eV": 4.26, "rms_fermi_velocity_1e5_m_per_s": 5.61, "resistivity_times_mean_free_path_1e-16_ohm_m2": 16.3, "lowest_plasma_frequency_eV": 2.59, "highest_plasma_frequency_eV": 6.02, "resistivity_times_mean_free_path_along_best_axis_1e-16_ohm_m2": 8.67, "resistivity_times_mean_free_path_along_worst_axis_1e-16_ohm_m2": 37.7}, "structure": {"cell": {"a": 6.636, "b": 4.19, "c": 6.824, "beta": 104.8}, "sites": [["Y", "2e", 0.1763, 0.25, 0.2106], ["Ir", "2e", 0.7384, 0.25, 0.4421], ["Ga", "2e", 0.0964, 0.25, 0.6855], ["Ga", "2e", 0.4863, 0.25, 0.6586], ["Ga", "2e", 0.6621, 0.25, 0.066]], "relaxed_in": "r²SCAN", "starting_structure": "a calculated one from the Alexandria database"}, "ground_state": {"method": "r²SCAN", "program": "dft", "energy_above_hull_meV_per_atom": 116, "magnetic_order": "none"}, "notes_on_the_results": {"notes": ["The plasma frequency is 6.02 eV along b, 3.36 at 2° from [101] and 2.59 at 4° from [10−1], with a root mean square of 4.26. On their own k-mesh, these sums have 0.40 states per eV and atom at the Fermi level.", "The resistivity times λ is 8.67 × 10⁻¹⁶ Ω m² along b, 23.5 at 2° from [101] and 37.7 along [10−1], with a harmonic mean of 16.3.", "The remaining notes are on the crystal's structure and ground state.", "Another structure of this formula, one from Alexandria in space group Pm-3m, lies 73 meV per atom below the crystal."]}, "run_times": {"this_property": ["r²SCAN single point with band energies, 5 runs (10 atoms, 240 k-points): from 10 s (bands at 320 k-points) to 41 s (bands at 832 k-points) on 16 vCPUs, summing to 2.0 min.", "BoltzTraP2, band interpolation and Boltzmann transport, 3 runs (10 atoms, 7 bands): from 4 s (113 irreducible k-points) to 6 s (832 irreducible k-points) on 4 vCPUs (AMD EPYC), summing to 15 s.", "Together these used 34 vCPU-minutes."]}}